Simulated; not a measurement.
{"formula": "CuZn2InSe4", "space_group": "I-42m", "property": "point defect", "of": {"defect": "Pm on In's site"}, "method": {"name": "r²SCAN supercell at one k-point, searched from several starting structures in PBEsol, corrected for its size, and set against HSE06's band edges, with the 4f electrons of Pm held in the core, as many as Pm³⁺ has", "program": "VASP 6.6.1, with our DFT code for the band edges and the permittivity, and pydefect 0.10.1 for the correction", "known_error": "This sort of defect wasn't checked systematically, but donors' levels deeper than 0.1 eV were 0.4 eV from measured ones on average, and anion vacancies' 0.6 eV; any level at which the 4f shell of Pm gains or loses an electron is missing, and so is any charge that needs one; formation energies were 0.5 eV off for Schottky and Frenkel pairs, nearly all in halides, and a like calculation of neutral oxygen vacancies was 0.8 eV off."}, "notes": ["Charges from +2 to −2 were calculated, in a supercell of 48 atoms whose images lie 10.7 Å apart. There, at one mean-value k-point, away from Γ, VASP relaxed 13 defect structures with PBEsol, and then, with r²SCAN, the best at each charge that the defect held. A relaxation stops, often at its first step in the second functional, once it is predicted to gain under 4 meV more in the first or 8 meV in the second, and that gain is counted. One that runs out of steps may have up to 50 meV left. The size correction (after Kumagai and Oba) uses a static permittivity of 11.0 to 11.2 by axis.", "The 4f electrons of Pm are held in the core, so any band edge, level or trapping that they would bring is left out.", "An electron that might trap itself beside it wasn't sought. Only the nearest neighbours are listed, so longer bonds may be left out.", "The remaining notes are on the crystal's structure and ground state.", "r²SCAN puts Cu's and Ag's filled d levels too high, so such a compound's gap is typically 0.6 to 1.1 eV too narrow, and can close."], "caution": "Some of these results are doubtful; see the notes after them.", "structure": {"cell": {"a": 5.735, "c": 11.497}, "sites": [["Cu", "2a", 0, 0, 0], ["Zn", "4d", 0, 0.5, 0.25], ["In", "2b", 0, 0, 0.5], ["Se", "8i", 0.2356, 0.2356, 0.1284]], "relaxed_in": "r²SCAN", "starting_structure": "a calculated one from the Materials Project"}, "values": {"host_band_gap_eV": 1.43, "stable_charges": [0], "transition_levels": [], "formation_energy_with_fermi_level_at_valence_band_top_eV": {"0": 1.25}, "formation_energy_with_fermi_level_in_mid_gap_eV": 1.25, "growth_for_these_energies": {"favours_the_defect": "most", "chemical_potentials_from_elements_at_0_K_eV": {"Pm": -4.67, "In": -1.09}, "in_equilibrium_with": ["the phases into which the crystal would decompose, in its place", "solid ZnSe from the Materials Project", "solid PmCuSe₂ (structure by analogy)"]}}, "ground_state": {"method": "r²SCAN", "program": "our DFT code", "energy_above_hull_meV_per_atom": 5, "magnetic_order": "none"}, "notes_on_the_results": {"notes": ["Aligned by the mean electrostatic potential, HSE06's valence-band top lies 0.54 eV below r²SCAN's, and its conduction-band bottom 0.18 eV above r²SCAN's, whose gap is 0.71 eV with the supercell's settings. Unless it is said below, a deep level stays put while those edges move, so its depth changes by that edge's shift.", "The defect is neutral at every Fermi level, with no level in the gap.", "At a charge of 0, it has 4 Se at 2.78 Å, where In had 4 Se at 2.60 Å.", "These energies put the crystal 5 meV per atom above its competing phases of other formulas, which is within the functional's error, so it is taken as level with them, which narrows the chemical potentials' range or fixes them.", "With the Fermi level at the valence-band top, the formation energy is 3.77 eV at a charge of −1 and 5.66 eV at −2. By these runs those charges are never stable, and in a larger cell the defect may not keep them."]}, "run_times": {"this_property": ["Our DFT code, r²SCAN single point (8 atoms, 75 k-points): 10 s on 4 vCPUs (AMD EPYC).", "Our DFT code, HSE06 single point (8 atoms, 75 k-points): 33 s on 16 vCPUs (AMD EPYC).", "Our DFT code, r²SCAN single point with band energies (8 atoms, 5×5×5 k-mesh, bands at 4 k-points): 12 s on 4 vCPUs (AMD EPYC).", "Our DFT code, r²SCAN DFPT Γ-point phonons, permittivity and Born charges with their ground state (8 atoms, 200 k-points, further k-points of its own for the field's response): 70 s on 16 vCPUs (AMD EPYC).", "pydefect, finite-size charge corrections, 13 runs: 2 to 3 s each on 4 vCPUs, summing to 31 s.", "Its runs, timed or not, include those on the perfect crystal, and any on an element, but not those behind its hull of competing phases."]}}